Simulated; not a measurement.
{"formula": "La4ZnGa2", "space_group": "R-3m", "property": "relaxed structure and formation energy", "method": {"name": "r²SCAN", "program": "dft", "known_error": "On alloys and other crystals with few anions or none in our tests, it missed measured formation enthalpies by 0.05 eV per atom and volumes by 1.5% on average. Its competing phases and elements may have used any of our builds. Put on one zero, their energies agreed within 0.13 meV per atom in nine of ten, but about one magnetic run in fifty ended in another state."}, "notes": ["A learned potential took the relaxation's first steps, and DFT finished it. No distortion of lower symmetry was looked for, except any that an order of spins or orbitals brings, so the crystal may be unstable against one.", "The hull is built from a list of measured and predicted phases of these elements, in the same method. Most of those were relaxed by a learned potential and then loosely by DFT, which in a few left the potential's cell as it was.", "The states at the Fermi level are averaged over about 0.1 eV.", "A label such as La1 counts that element's sites, in the structure's order.", "The formation energy is relative to double hcp La, hcp Zn and α-Ga.", "Our list of phases has no other structure of this formula, so none was compared."], "values": {"formation_energy_eV_per_atom": -0.448, "energy_above_hull_meV_per_atom": 66, "cohesive_energy_eV_per_atom": 3.72, "band_gap_eV": 0.0, "states_at_fermi_level_per_eV_per_atom": 0.92, "unenhanced_sommerfeld_coefficient_mJ_per_K2_per_mol_of_atoms": 2.18, "density_g_per_cm3": 6.14, "volume_Å3_per_atom": 29.4, "magnetic_order": "none", "dimensions_of_bonding": 3, "is_polar": false, "nearest_neighbours_Å": {"La–Ga": 3.17, "La–Zn": 3.25}, "neighbours": {"La1": "4 Ga (1 at 3.17 and 3 at 3.26 Å), 1 Zn at 3.25 Å and 6 La (3 at 3.65 and 3 at 3.70 Å)", "La2": "4 Ga (3 at 3.19 and 1 at 3.25 Å), 3 Zn at 3.26 Å and 6 La (3 at 3.70 and 3 at 3.82 Å)", "Zn": "8 La (2 at 3.25 and 6 at 3.26 Å)", "Ga": "8 La at 3.17 to 3.26 Å"}, "shortest_distances_of_other_pairs_Å": {"Zn–Ga": 3.7}, "lowest_mixture_of_other_formulas": [{"formula": "La5Ga3", "space_group": "P4/ncc", "share_of_atoms": 0.762, "formation_energy_eV_per_atom": -0.557, "structure_is_from": "the Materials Project"}, {"formula": "LaZn2", "space_group": "Imma", "share_of_atoms": 0.143, "formation_energy_eV_per_atom": -0.4, "structure_is_from": "the Materials Project"}, {"formula": "LaZn", "space_group": "Pm-3m", "share_of_atoms": 0.095, "formation_energy_eV_per_atom": -0.329, "structure_is_from": "the Materials Project"}], "energy_above_that_mixture_meV_per_atom": 66}, "structure": {"cell": {"a": 5.281, "c": 25.559}, "sites": [["La", "6c", 0, 0, 0.1273], ["La", "6c", 0, 0, 0.3784], ["Zn", "3a", 0, 0, 0], ["Ga", "6c", 0, 0, 0.2513]], "relaxed_in": "r²SCAN", "before_relaxation": {"source": "a calculated one from the Alexandria database", "space_group": "R-3m", "cell": {"a": 5.282, "c": 25.484}, "sites": [["La", "6c", 0, 0, 0.1279], ["La", "6c", 0, 0, 0.3792], ["Zn", "3a", 0, 0, 0], ["Ga", "6c", 0, 0, 0.2523]]}}, "notes_on_the_results": {"notes": ["No lower state came from starting with parallel or opposed spins. The first, coarse run had moments, which died in the relaxation."]}, "run_times": {"relaxation_and_ground_state": ["The learned potential PET-MAD, first guess at the structure, which DFT may not use (7 atoms): 10 s on 4 vCPUs (Intel Xeon).", "r²SCAN single point, 10 runs (7 atoms): from 11 s (256 k-points, light settings) to 29 s (256 k-points, spin-polarised, light settings) on 4 vCPUs (AMD EPYC), summing to 3.5 min.", "r²SCAN single point, 6 runs (14 atoms, 128 k-points, spin-polarised, light settings): 14 to 18 s each on 16 vCPUs (AMD EPYC), summing to 97 s.", "r²SCAN relaxation, 2 runs (7 atoms, 196 k-points, spin-polarised, 5 steps): 15 to 18 s each on 16 vCPUs (AMD EPYC).", "r²SCAN single point with band energies (7 atoms, 256 k-points, bands at 150 k-points): 8 s on 16 vCPUs (AMD EPYC).", "Together these used 52 vCPU-minutes."]}}